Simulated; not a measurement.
{"formula": "SrCoPuO5", "space_group": "C2/c", "property": "refractive index and optical absorption", "method": {"name": "r²SCAN+U by independent particles, moved to HSE06's gap, without excitons, local fields, phonons or spin–orbit coupling", "program": "dft", "known_error": "We have no test on magnets, and in our tests on 54 other crystals with direct gaps over 1.2 eV, it missed the refractive index measured below the gap by 3% on average."}, "notes": ["Spin–orbit coupling, which is left out, splits a partly filled f shell, and may change the gap and this spectrum markedly.", "The onsets share the error of HSE06's gap. We have no test on such magnets, and in our tests on four magnetic dioxides of actinides HSE06 missed the measured gap by 0.3 eV on average.", "The remaining notes are on the crystal's structure and ground state.", "A partly filled 5f shell has several states in r²SCAN, and a calculation can end in one that is up to 0.1 eV per atom above the lowest, with another gap and another ranking of the magnetic orders.", "r²SCAN puts the filled 5f levels of plutonium too high and the empty ones too low, so the real gap may be much wider than r²SCAN's, as it was by 1.5 to 2 eV in our tests of three dioxides.", "r²SCAN+U can choose the wrong magnetic order, or give one to a crystal that really has none."], "caution": "Some of these results are doubtful; see the notes after them.", "values": {"refractive_index_at_long_wavelengths": 2.22, "electronic_permittivity": 4.91, "refractive_index_at_589_nm": 2.51, "refractive_index_at_589_nm_by_polarisation": {"along b": 2.4, "nearly perpendicular to the bc plane": 2.44, "at 8° from c": 2.68}, "birefringence_at_long_wavelengths": 0.059, "birefringence_at_589_nm": 0.287, "abbe_number": null, "onset_of_direct_absorption_at_1_per_μm_eV": 2.17, "onset_above_band_gap_eV": 0.4, "onset_of_direct_absorption_at_10_per_μm_eV": 2.38, "direct_absorption_at_589_nm_per_μm": 0, "efficiency_of_an_ideal_solar_cell_0.5_μm_thick_by_direct_absorption_percent": 13.2}, "structure": {"cell": {"a": 7.042, "b": 9.592, "c": 7.931, "beta": 114.82}, "sites": [["Sr", "4e", 0, 0.3281, 0.25], ["Co", "4e", 0, 0.6884, 0.25], ["Pu", "4a", 0, 0, 0], ["O", "4e", 0, 0.0731, 0.25], ["O", "8f", 0.0991, 0.2007, 0.5991], ["O", "8f", 0.1975, 0.4498, 0.9091]], "relaxed_in": "r²SCAN+U (U = 2.3 eV on Co)", "starting_structure": "a calculated one from the Alexandria database"}, "ground_state": {"method": "r²SCAN+U", "program": "dft", "energy_above_hull_meV_per_atom": 111, "magnetic_order": "ferromagnetic"}, "notes_on_the_results": {"notes": ["Every transition is moved up by 1.37 eV, which makes the least direct gap 2.11 eV, as in HSE06. The band gap in HSE06 is 1.77 eV, and without a phonon or the flip of a spin nothing is absorbed between the two.", "The transition across r²SCAN+U's least direct gap, at Γ, is forbidden or nearly so: its Kane energy 2|p|²/m is under 0.01 eV. No transition at that point up to 3.0 eV higher has a mean Kane energy of 1 eV.", "Some polarisation reaches 1 per μm at 2.14 eV, and at 2.31 eV all of them do, a spread of 0.17 eV. The first polarisation lies at 27° from c and the last along b, 90° apart.", "Up to 9 eV, the mean ε₂, smoothed by 0.1 eV, has peaks of 1.9 at 2.4 eV, 3.1 at 3.5 eV, 4.6 at 4.8 eV and 3.3 at 8.7 eV.", "The mean index doesn't rise from 656 nm to 486, where it is 2.39 and 2.16, so it has no Abbe number.", "Sunlight (AM1.5G) offers 20.5 mA/cm² above the band gap of 1.77 eV, of which a film 500 nm thick on a mirror, with no reflection at its front, absorbs 9.9 by direct transitions. With only the radiative loss of a perfect absorber with that gap, a film's efficiency would be 13.2%. That is as uncertain as the absorption near the edge.", "The shift exceeds the gap that it corrects, so the strength of the absorption near the edge is uncertain. Where that absorption is strong, the index is uncertain too, even at long wavelengths. In a magnet one shift for all transitions is crude, and those within an ion's own shell, which colour many such crystals, are missing. With Pu, spin–orbit coupling could lower the edge by anything from almost nothing to about 1.2 eV, and no value from this spectrum is corrected for that. If p, d or f levels of Pu form a band edge, spin–orbit coupling mixes them, which can brighten a weak or forbidden transition, though not one that parity forbids, and can shrink the spread between polarisations. r²SCAN+U misplaces the f levels of Pu, so the transitions from or to them are unreliable.", "The remaining notes are on the crystal's structure and ground state.", "The ground state's moments on plutonium are the spins alone, without the orbital moments that spin–orbit coupling brings. The real moments on plutonium, and their order, may be quite different, or they may vanish."]}, "run_times": {"this_property": ["HSE06 single point with band energies, 2 runs (16 atoms, 30 k-points, bands at 5 k-points, spin-polarised): 5.8 to 6.5 min each on 16 vCPUs (Intel Xeon).", "PBEsol+U single point, 2 runs (16 atoms, 12 k-points, spin-polarised): 13 to 19 s each on 4 vCPUs (Intel Xeon).", "PBEsol+U search for the lowest filling of the orbitals (16 atoms, 12 k-points, spin-polarised, light settings): 60 s on 4 vCPUs (Intel Xeon).", "r²SCAN+U single point with independent-particle optics, 2 runs (16 atoms, 160 k-points, spin-polarised): 85 s (1 k-point for the optics, 66 empty bands) and 14 min (95 empty bands, k·p interpolation between the k-points) on 16 vCPUs (Intel Xeon).", "Together these used 7.4 vCPU-hours."]}}